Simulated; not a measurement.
{"material": "β-Al₀.₅Ga₁.₅O₃/β-Al₁.₅In₀.₅O₃ on β-Ga₂O₃(001)", "family": "junctions of β-Ga₂O₃'s alloys", "design": {"substrate": "beta-Ga2O3", "face": "001", "first": "beta-Al0.5Ga1.5O3", "second": "beta-Al1.5In0.5O3"}, "junction": "β-Al₀.₅Ga₁.₅O₃/β-Al₁.₅In₀.₅O₃ on β-Ga₂O₃(001)", "structure": "β-gallia", "substrate": "β-Ga₂O₃", "face": "(001)", "method": {"program": "dft", "version": "0.2.0 for most permittivities and relaxations of superlattices", "settings": "PAW at 520 eV. Each layer is relaxed in r²SCAN as a strained bulk crystal. Its band edges are those of a dielectric-dependent hybrid, which is PBE0 with its share of exact exchange set once to the inverse of the layer's electronic permittivity in r²SCAN. r²SCAN adds the shifts from a finer k-mesh and from spin–orbit coupling. The potentials at the atoms of an r²SCAN superlattice line up the two layers, whose middles are held while the interfaces relax, and the barriers are the mean of its two interfaces'."}, "check_against_measurements": {"summary": "The barrier for electrons was compared with 10 measured junctions of β-(Al,Ga)₂O₃ on β-Ga₂O₃ (Bhuiyan et al., 2020, 2021 and 2023; Wakabayashi et al., 2018), each a valence offset from photoemission plus measured gaps, with up to 52% Al, which was rounded to eighths. Its mean error was 0.07 eV in a value and 0.12 eV in a change between two junctions, but nine of the ten come from one laboratory and are uncertain by 0.15 to 0.2 eV, and four are on (100), which isn't offered here since its calculated value depends by up to 0.2 eV on where the alloy's cell is cut. The barrier for holes, on which the type of alignment rests, failed its check, and the face's effect, alloys with In or more Al, other substrates and the gaps are unchecked.", "properties": {"barrier for electrons": {"bar": "met", "least_change_taken_as_resolved": "0.2 eV"}}, "failed": {"barrier for holes": "an error in a change of 0.133 eV, against a bar of 0.06 and 0.125 for predicting no change"}}, "warnings": "An alloy is one small ordered cell, the interfaces are undoped, and the atoms don't vibrate. Whether a layer could be grown, or would relax its strain, separate or take another structure, is untested.", "definitions": "The barrier for electrons is the second layer's conduction edge less the first's, and that for holes is the first's valence edge less the second's. Of the four methods, the last is the result, and the only one that the check against measurements speaks of. The substrate only sets the lattice in the plane. Strain is positive under tension, against a lattice that in an alloy is interpolated linearly between calculated ones.", "barriers_from_the_first_layer_into_the_second_eV": {"r²SCAN": {"electrons": 0.388, "holes": 0.072}, "HSE06": {"electrons": 0.289, "holes": 0.104}, "dielectric-dependent hybrid": {"electrons": 0.393, "holes": 0.322}, "that hybrid with spin–orbit coupling": {"electrons": 0.394, "holes": 0.323}}, "calculated_alignment": "straddling (type I)", "layers": [{"material": "β-Al₀.₅Ga₁.₅O₃", "is_an_ordered_model_of_an_alloy": true, "strains_along_the_cell_vectors_in_the_plane_percent": [0.92, 1.06], "principal_strains_in_the_plane_percent": [0.92, 1.06], "strain_along_the_growth_percent": -0.59, "mean_bonds_A": {"Al–O": 1.951, "Ga–O": 1.999, "Ga–O in tetrahedra": 1.849}, "electronic_permittivity_r2scan": 3.57, "share_of_exact_exchange": 0.28, "orbitals_of_the_edges_r2scan": {"valence": {"O 2p": 0.985, "Ga 3d": 0.01}, "conduction": {"O 2s": 0.305, "O 2p": 0.045, "Al 3s": 0.077, "Ga 4s": 0.563, "Ga 4p": 0.009}}, "gap_eV": {"r²SCAN": 3.231, "HSE06": 4.358, "dielectric-dependent hybrid": 5.39, "that hybrid with spin–orbit coupling": 5.391}, "structure_before_relaxing_A": {"symbols": ["O", "O", "O", "O", "O", "O", "O", "O", "O", "O", "O", "O", "Al", "Ga", "Al", "Ga", "Ga", "Ga", "Ga", "Ga"], "cell": [[12.254, 0.0, 0.0], [0.0, 3.039, 0.0], [-1.37286, 0.0, 5.559952]], "positions": [[1.870895, 0.0, 0.611595], [7.997895, 1.5195, 0.611595], [5.725159, 0.0, 1.428908], [11.852159, 1.5195, 1.428908], [9.534118, 0.0, 2.429699], [3.407118, 1.5195, 2.429699], [1.347022, 0.0, 3.130253], [7.474022, 1.5195, 3.130253], [5.155981, 0.0, 4.131044], [-0.971019, 1.5195, 4.131044], [9.010245, 0.0, 4.948357], [2.883245, 1.5195, 4.948357], [7.656562, 0.0, 1.745825], [1.529562, 1.5195, 1.745825], [3.224578, 0.0, 3.814127], [9.351578, 1.5195, 3.814127], [10.869704, 0.0, 1.13979], [4.742704, 1.5195, 1.13979], [0.011436, 0.0, 4.420162], [6.138436, 1.5195, 4.420162]]}, "structure_after_relaxing_A": {"symbols": ["O", "O", "O", "O", "O", "O", "O", "O", "O", "O", "O", "O", "Al", "Ga", "Al", "Ga", "Ga", "Ga", "Ga", "Ga"], "cell": [[12.254, 0.0, 0.0], [0.0, 3.039, 0.0], [-1.407166, 0.0, 5.559768]], "positions": [[1.867598, 0.0, 0.611513], [7.915842, 1.5195, 0.636175], [5.770689, 0.0, 1.440242], [11.859585, 1.5195, 1.445513], [9.446113, -0.0, 2.381361], [3.41795, 1.5195, 2.460715], [1.400721, 0.0, 3.178407], [7.428883, 1.5195, 3.099052], [5.076145, -0.0, 4.119525], [-1.012752, 1.5195, 4.114254], [8.979236, -0.0, 4.948254], [2.930992, 1.5195, 4.923593], [7.609918, -0.0, 1.73803], [1.535847, 1.5195, 1.765128], [3.236915, 0.0, 3.821738], [9.310986, 1.5195, 3.79464], [10.857076, 0.0, 1.156322], [4.765318, 1.5195, 1.150138], [-0.010243, 0.0, 4.403445], [6.081516, 1.5195, 4.40963]]}}, {"material": "β-Al₁.₅In₀.₅O₃", "is_an_ordered_model_of_an_alloy": true, "strains_along_the_cell_vectors_in_the_plane_percent": [-0.24, 0.13], "principal_strains_in_the_plane_percent": [-0.24, 0.13], "strain_along_the_growth_percent": 0.71, "mean_bonds_A": {"In–O": 2.14, "Al–O": 1.969, "Al–O in tetrahedra": 1.774}, "electronic_permittivity_r2scan": 3.22, "share_of_exact_exchange": 0.311, "orbitals_of_the_edges_r2scan": {"valence": {"O 2p": 0.969, "Al 3p": 0.02}, "conduction": {"O 2s": 0.283, "O 2p": 0.092, "In 5s": 0.323, "In 5p": 0.02, "Al 3s": 0.275, "Al 3p": 0.008}}, "gap_eV": {"r²SCAN": 3.691, "HSE06": 4.75, "dielectric-dependent hybrid": 6.106, "that hybrid with spin–orbit coupling": 6.107}, "structure_before_relaxing_A": {"symbols": ["O", "O", "O", "O", "O", "O", "O", "O", "O", "O", "O", "O", "In", "Al", "In", "Al", "Al", "Al", "Al", "Al"], "cell": [[12.254, 0.0, 0.0], [0.0, 3.039, 0.0], [-1.300396, 0.0, 5.625467]], "positions": [[1.878866, 0.0, 0.618801], [8.005866, 1.5195, 0.618801], [5.743782, 0.0, 1.445745], [11.870782, 1.5195, 1.445745], [9.565785, 0.0, 2.458329], [3.438785, 1.5195, 2.458329], [1.387819, 0.0, 3.167138], [7.514819, 1.5195, 3.167138], [5.209822, 0.0, 4.179722], [-0.917178, 1.5195, 4.179722], [9.074737, 0.0, 5.006666], [2.947737, 1.5195, 5.006666], [7.679316, 0.0, 1.766397], [1.552316, 1.5195, 1.766397], [3.274288, 0.0, 3.859071], [9.401288, 1.5195, 3.859071], [10.884559, 0.0, 1.153221], [4.757559, 1.5195, 1.153221], [0.069045, 0.0, 4.472247], [6.196045, 1.5195, 4.472247]]}, "structure_after_relaxing_A": {"symbols": ["O", "O", "O", "O", "O", "O", "O", "O", "O", "O", "O", "O", "In", "Al", "In", "Al", "Al", "Al", "Al", "Al"], "cell": [[12.254, 0.0, 0.0], [0.0, 3.039, 0.0], [-1.246663, 0.0, 5.663421]], "positions": [[1.683482, 0.0, 0.548775], [8.047202, 1.5195, 0.525741], [5.556255, 0.0, 1.445821], [11.84022, 1.5195, 1.429477], [9.773254, 0.0, 2.567718], [3.308078, 1.5195, 2.236022], [1.234083, 0.0, 3.095703], [7.699259, 1.5195, 3.427398], [5.451082, 0.0, 4.217599], [-0.832883, 1.5195, 4.233943], [9.323855, 0.0, 5.114646], [2.960135, 1.5195, 5.13768], [7.696657, 0.0, 1.880711], [1.418769, 1.5195, 1.678308], [3.31068, 0.0, 3.78271], [9.588568, 1.5195, 3.985113], [10.962471, 0.0, 1.193935], [4.691113, 1.5195, 1.126756], [0.044866, 0.0, 4.469486], [6.316225, 1.5195, 4.536665]]}}], "superlattice": {"thicknesses_A": {"β-Al₀.₅Ga₁.₅O₃": 13.9, "β-Al₁.₅In₀.₅O₃": 14.2}, "atoms_held": [1, 4, 7, 10, 13, 16, 19, 21, 23, 25, 26, 28, 31, 34, 37, 39, 41, 44, 46, 48, 51, 53, 54, 56, 58, 60, 63, 66, 69, 72, 75, 78, 80, 82, 85, 88, 91, 93, 95, 98], "structure_before_relaxing_A": {"symbols": ["O", "O", "O", "O", "O", "O", "O", "O", "O", "O", "O", "O", "O", "O", "O", "O", "O", "O", "O", "O", "O", "O", "O", "O", "O", "O", "O", "O", "O", "O", "Al", "Al", "Al", "Ga", "Ga", "Ga", "Al", "Al", "Ga", "Ga", "Ga", "Ga", "Ga", "Ga", "Ga", "Ga", "Ga", "Ga", "Ga", "Ga", "O", "O", "O", "O", "O", "O", "O", "O", "O", "O", "O", "O", "O", "O", "O", "O", "O", "O", "O", "O", "O", "O", "O", "O", "O", "O", "O", "O", "O", "O", "In", "In", "Al", "Al", "In", "In", "In", "Al", "Al", "Al", "Al", "Al", "Al", "Al", "Al", "Al", "Al", "Al", "Al", "Al"], "cell": [[12.254, 0.0, 0.0], [0.0, 3.039, 0.0], [5.619428, 0.0, 28.057972]], "positions": [[1.867598, 0.0, 0.611513], [12.714432, 0.0, 6.171281], [11.307266, 0.0, 11.731049], [7.915842, 1.5195, 0.636175], [6.508676, 1.5195, 6.195943], [5.10151, 1.5195, 11.755711], [5.770689, 0.0, 1.440242], [4.363523, 0.0, 7.00001], [2.956357, 0.0, 12.559778], [11.859585, 1.5195, 1.445513], [10.452419, 1.5195, 7.005281], [9.045253, 1.5195, 12.565049], [9.446113, 0.0, 2.381361], [8.038947, 0.0, 7.941129], [6.631781, 0.0, 13.500897], [3.41795, 1.5195, 2.460715], [2.010784, 1.5195, 8.020483], [12.857618, 1.5195, 13.580251], [1.400721, 0.0, 3.178407], [12.247555, 0.0, 8.738175], [7.428883, 1.5195, 3.099052], [6.021717, 1.5195, 8.65882], [5.076145, 0.0, 4.119525], [3.668979, 0.0, 9.679293], [11.241248, 1.5195, 4.114254], [9.834082, 1.5195, 9.674022], [8.979236, 0.0, 4.948254], [7.57207, 0.0, 10.508022], [2.930992, 1.5195, 4.923593], [13.777826, 1.5195, 10.483361], [7.609918, 0.0, 1.73803], [6.202752, 0.0, 7.297798], [4.795586, 0.0, 12.857566], [1.535847, 1.5195, 1.765128], [12.382681, 1.5195, 7.324896], [10.975515, 1.5195, 12.884664], [3.236915, 0.0, 3.821738], [14.083749, 0.0, 9.381506], [9.310986, 1.5195, 3.79464], [7.90382, 1.5195, 9.354408], [10.857076, 0.0, 1.156322], [9.44991, 0.0, 6.71609], [8.042744, 0.0, 12.275858], [4.765318, 1.5195, 1.150138], [3.358152, 1.5195, 6.709906], [14.204986, 1.5195, 12.269674], [12.243757, 0.0, 4.403445], [10.836591, 0.0, 9.963213], [6.081516, 1.5195, 4.40963], [4.67435, 1.5195, 9.969398], [9.796235, 0.0, 17.279906], [8.549572, 0.0, 22.943327], [3.905955, 1.5195, 17.256872], [14.913292, 1.5195, 22.920293], [13.669008, 0.0, 18.176952], [12.422345, 0.0, 23.840373], [7.698973, 1.5195, 18.160608], [6.45231, 1.5195, 23.824029], [5.632007, 0.0, 19.298849], [16.639344, 0.0, 24.96227], [11.420831, 1.5195, 18.967153], [10.174168, 1.5195, 24.630574], [10.593499, 0.0, 14.163413], [9.346836, 0.0, 19.826834], [8.100173, 0.0, 25.490255], [4.804675, 1.5195, 14.495108], [15.812012, 1.5195, 20.158529], [14.565349, 1.5195, 25.82195], [14.810498, 0.0, 15.285309], [13.563835, 0.0, 20.94873], [12.317172, 0.0, 26.612151], [8.526533, 1.5195, 15.301653], [7.27987, 1.5195, 20.965074], [6.033207, 1.5195, 26.628495], [6.429271, 0.0, 16.182356], [5.182608, 0.0, 21.845777], [16.189945, 0.0, 27.509198], [12.319551, 1.5195, 16.20539], [11.072888, 1.5195, 21.868811], [9.826225, 1.5195, 27.532232], [15.80941, 0.0, 18.611842], [14.562747, 0.0, 24.275263], [9.531522, 1.5195, 18.409439], [8.284859, 1.5195, 24.07286], [12.670096, 0.0, 14.85042], [11.423433, 0.0, 20.513841], [10.17677, 0.0, 26.177262], [6.693984, 1.5195, 15.052823], [5.447321, 1.5195, 20.716244], [16.454658, 1.5195, 26.379665], [6.821224, 0.0, 17.925066], [5.574561, 0.0, 23.588487], [12.803866, 1.5195, 17.857887], [11.557203, 1.5195, 23.521308], [9.404282, 0.0, 15.537196], [8.157619, 0.0, 21.200617], [6.910956, 0.0, 26.864038], [3.421641, 1.5195, 15.604375], [14.428978, 1.5195, 21.267796], [13.182315, 1.5195, 26.931217]]}, "structure_after_relaxing_A": {"symbols": ["O", "O", "O", "O", "O", "O", "O", "O", "O", "O", "O", "O", "O", "O", "O", "O", "O", "O", "O", "O", "O", "O", "O", "O", "O", "O", "O", "O", "O", "O", "Al", "Al", "Al", "Ga", "Ga", "Ga", "Al", "Al", "Ga", "Ga", "Ga", "Ga", "Ga", "Ga", "Ga", "Ga", "Ga", "Ga", "Ga", "Ga", "O", "O", "O", "O", "O", "O", "O", "O", "O", "O", "O", "O", "O", "O", "O", "O", "O", "O", "O", "O", "O", "O", "O", "O", "O", "O", "O", "O", "O", "O", "In", "In", "Al", "Al", "In", "In", "In", "Al", "Al", "Al", "Al", "Al", "Al", "Al", "Al", "Al", "Al", "Al", "Al", "Al"], "cell": [[12.254, 0.0, 0.0], [0.0, 3.039, 0.0], [5.619428, 0.0, 28.057972]], "positions": [[1.772059, -0.0, 0.504497], [12.714432, 0.0, 6.171281], [11.246519, -0.0, 11.730968], [7.942597, 1.5195, 0.656038], [6.508676, 1.5195, 6.195943], [5.149874, 1.5195, 11.803122], [5.810719, 0.0, 1.454521], [4.363523, 0.0, 7.00001], [3.036626, 0.0, 12.617553], [11.844837, 1.5195, 1.483939], [10.452419, 1.5195, 7.005281], [8.980026, 1.5195, 12.511072], [9.462113, 0.0, 2.384607], [8.038947, 0.0, 7.941129], [6.696133, -0.0, 13.618927], [3.391953, 1.5195, 2.457313], [2.010784, 1.5195, 8.020483], [12.86612, 1.5195, 13.410398], [1.392885, 0.0, 3.157033], [12.247555, 0.0, 8.738175], [7.440186, 1.5195, 3.114355], [6.021717, 1.5195, 8.65882], [5.067848, 0.0, 4.102844], [3.668979, 0.0, 9.679293], [11.238865, 1.5195, 4.140356], [9.834082, 1.5195, 9.674022], [8.979236, 0.0, 4.948254], [7.536024, -0.0, 10.499609], [2.930992, 1.5195, 4.923593], [13.804936, 1.5195, 10.479079], [7.644657, 0.0, 1.769119], [6.202752, 0.0, 7.297798], [4.898836, 0.0, 12.947464], [1.524263, 1.5195, 1.689509], [12.382681, 1.5195, 7.324896], [10.86984, 1.5195, 12.866559], [3.204698, -0.0, 3.819496], [14.083749, 0.0, 9.381506], [9.328571, 1.5195, 3.802592], [7.90382, 1.5195, 9.354408], [10.870323, 0.0, 1.141052], [9.44991, 0.0, 6.71609], [7.991613, -0.0, 12.276698], [4.794574, 1.5195, 1.23989], [3.358152, 1.5195, 6.709906], [14.308315, 1.5195, 12.22895], [12.243757, 0.0, 4.403445], [10.828417, -0.0, 9.959736], [6.081516, 1.5195, 4.40963], [4.694489, 1.5195, 9.998148], [9.767565, -0.0, 17.27784], [8.549572, 0.0, 22.943327], [3.961136, 1.5195, 17.252263], [14.913292, 1.5195, 22.920293], [13.669008, 0.0, 18.176952], [12.41561, -0.0, 23.835423], [7.698973, 1.5195, 18.160608], [6.453944, 1.5195, 23.837358], [5.632007, 0.0, 19.298849], [16.630622, 0.0, 24.939479], [11.420831, 1.5195, 18.967153], [10.185869, 1.5195, 24.653387], [10.646618, -0.0, 14.270787], [9.346836, 0.0, 19.826834], [8.113804, 0.0, 25.489262], [4.776595, 1.5195, 14.332267], [15.812012, 1.5195, 20.158529], [14.547893, 1.5195, 25.822941], [14.866195, -0.0, 15.35065], [13.563835, 0.0, 20.94873], [12.348884, 0.0, 26.644458], [8.467942, 1.5195, 15.256622], [7.27987, 1.5195, 20.965074], [6.023291, 1.5195, 26.63685], [6.377443, -0.0, 16.169103], [5.182608, 0.0, 21.845777], [16.137991, 0.0, 27.406502], [12.304861, 1.5195, 16.240827], [11.072888, 1.5195, 21.868811], [9.829072, 1.5195, 27.575606], [15.80941, 0.0, 18.611842], [14.529383, -0.0, 24.276903], [9.531522, 1.5195, 18.409439], [8.299364, 1.5195, 24.079942], [12.763933, 0.0, 14.928481], [11.423433, 0.0, 20.513841], [10.20098, -0.0, 26.219887], [6.603337, 1.5195, 15.026358], [5.447321, 1.5195, 20.716244], [16.447664, 1.5195, 26.306277], [6.807685, -0.0, 17.91869], [5.574561, 0.0, 23.588487], [12.810601, 1.5195, 17.874808], [11.557203, 1.5195, 23.521308], [9.362198, -0.0, 15.549143], [8.157619, 0.0, 21.200617], [6.91971, 0.0, 26.84172], [3.495433, 1.5195, 15.574879], [14.428978, 1.5195, 21.267796], [13.202738, 1.5195, 27.008428]]}}, "run_times": ["r²SCAN relaxation of a strained layer in the DFT code, 2 runs (20 atoms): 18 to 19 s each on 16 vCPUs (AMD EPYC).", "r²SCAN bands and permittivity of a strained layer in the DFT code, 2 runs (20 atoms): 69 to 83 s each on 16 vCPUs (AMD EPYC, Intel Xeon).", "r²SCAN, HSE06, dielectric-dependent hybrid and spin–orbit levels of a strained layer in the DFT code, 2 runs (20 atoms): 45 to 55 s each on 16 vCPUs (AMD EPYC).", "r²SCAN relaxation of the superlattice (100 atoms): 78 s on 16 vCPUs (AMD EPYC)."]}